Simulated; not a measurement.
{"formula": "CaAg2Ge2", "space_group": "I4/mmm", "property": "Seebeck coefficient against doping and temperature", "of": {"carriers": "holes"}, "method": {"name": "Boltzmann equation at a constant relaxation time, on r²SCAN's bands with spin–orbit coupling", "program": "The DFT code and BoltzTraP2 26.3.1", "known_error": "In our tests on six undoped semimetals at 300 K, it had the wrong sign in four, and missed the measured coefficients by 9 to 177 μV/K. In later tests with the DFT code on ScAs and WSi₂, whose bands overlap by over 1 eV, it had the right signs, and missed their small coefficients by up to 7 μV/K. Our only test on a doped crystal whose bands overlap by over 0.1 eV in r²SCAN was Cu₃SbSe₄, which is really a semiconductor, and there it missed measured coefficients by up to 340 μV/K."}, "notes": ["Each mass is that of one parabolic band with as many holes and the same conductivity or Seebeck coefficient. Those are of the holes alone, and count the undoped crystal's own among them.", "The values without an axis are for grains of all orientations side by side.", "While one sign of carrier conducts, the coefficient depends on how the relaxation time changes with energy, and not on its length. The second set of values has scattering in proportion to the density of states, which in doped crystals missed measurements by more, nearly always falling short, and sometimes had the wrong sign. Among undoped semimetals it had the measured sign in CoSi, NbP, NbAs, TaAs and ScAs, but on r²SCAN's bands not in Fe₂VAl.", "Doping only moves the Fermi level in the static crystal's bands, which is crude at 10²¹ per cm³. Phonon drag and polarons are left out, and whether the crystal can be so doped or so heated isn't calculated."], "caution": "Some of these results are doubtful; see the notes after them.", "structure": {"cell": {"a": 4.323, "c": 10.895}, "sites": [["Ca", "2a", 0, 0, 0], ["Ag", "4d", 0, 0.5, 0.25], ["Ge", "4e", 0, 0, 0.3901]], "relaxed_in": "r²SCAN", "starting_structure": "a measured one from the Crystallography Open Database"}, "values": {"seebeck_coefficient_microvolt_per_K": null}, "ground_state": {"method": "r²SCAN", "program": "dft", "energy_above_hull_meV_per_atom": 14, "magnetic_order": "none"}, "notes_on_the_results": {"notes": ["The interpolation misses further points by about 12 meV and puts a band edge 86 meV beyond every calculated level, which is more than our check allows. So the figures are only a guide, and aren't counted as this crystal's values.", "The undoped crystal's own electrons and holes change the coefficient by 10 μV/K or more up to 10²¹ per cm³ at 300 K, up to 10²¹ at 600 K and up to 10²¹ at 900 K, and the second set's often at heavier doping and lower temperature too. Those values hang on the overlap, and on giving electrons and holes the same relaxation time. r²SCAN can close a real gap.", "The bands have an overlap of 3.25 eV, against an overlap of 3.18 eV without spin–orbit coupling. A narrow gap or an overlap can change much with the method, and these results with it.", "Within 0.3 eV of their top, the valence bands have maxima at a point near k = (0.08, 0.08, 0.83) (8 valleys). Here k is in the reciprocal axes of the conventional cell. Valleys with a barrier of under 15 meV between them count as one.", "BoltzTraP2 interpolated the bands from 794 k-points that symmetry leaves distinct, and misses further points in and around the overlap by about 12 meV.", "If the real crystal has a gap, even HSE06 may leave it too narrow or closed, since the structure was relaxed without one, which can move the bonds that set it.", "The undoped values hang on the overlap, and the coefficient above all on the assumption that electrons and holes have the same relaxation time. At 900 K the two sets disagree even in its sign, so the bands alone don't settle it.", "The highest power factor is sought among the dopings of 10¹⁷ to 10²¹ per cm³ that give the coefficient the carriers' own sign, and leave the Fermi level within 0.5 eV of the overlap. At 300, 600 and 900 K it is still rising at one of those limits. At 300, 600 and 900 K its coefficient is under 100 μV/K in size, so the carriers' own conduction of heat would leave a poor thermoelectric."]}, "run_times": {"this_property": ["r²SCAN+SOC single point with band energies, 4 runs (5 atoms, 512 k-points): from 10 s (bands at 48 k-points) to 31 s (bands at 256 k-points) on 16 vCPUs (AMD EPYC), summing to 95 s.", "BoltzTraP2, band interpolation and Boltzmann transport (5 atoms, 8 bands, 794 irreducible k-points): 34 s on 4 vCPUs (AMD EPYC).", "BoltzTraP2, band interpolation and search for valleys (5 atoms, 8 bands, 794 irreducible k-points): 27 s on 4 vCPUs (AMD EPYC).", "Together these used 29 vCPU-minutes."]}}